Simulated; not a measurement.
{"formula": "La2Fe", "space_group": "C2/m", "property": "electric field gradients and quadrupole couplings", "method": {"name": "r²SCAN", "program": "dft", "known_error": "In our tests on 74 crystals, none a known magnet or with a U, 83 quadrupole couplings lay typically 10% from the measured ones, but small ones can be far off, and in four salts with nearly degenerate d orbitals Fe's Mössbauer splittings were mostly 1.6 to 3 times too large."}, "notes": ["The gradients are for atoms at rest. Vzz is the tensor's principal value of largest size. A coupling is the size of eQVzz/h, for the isotope's tabulated quadrupole moment Q (Stone, IAEA, INDC(NDS)-0833, 2021). A site's number counts its element's sites in the structure's order.", "The gradients are those of the magnetic state, whose order, uneven filling of the orbitals or slight distortion can give a site a gradient or an asymmetry that the structure's symmetry forbids. Where it makes a site's atoms differ, the largest is given. An NQR line leaves out the hyperfine field of that order, which would split it.", "The remaining notes are on the crystal's structure and ground state.", "r²SCAN puts the magnetic metals Cr, Fe and Co too low in energy beside many of their compounds, so one that has been made can seem unstable, most of all where that element is among its competing phases.", "r²SCAN can give a metal moments that are too large, or that the real one lacks, and can choose the wrong order."], "caution": "Some of these results are doubtful; see the notes after them.", "values": {"sites": {"La1": {"Vzz_1e21_V_per_m2": 7.61, "asymmetry": 0.08, "Vzz_axis": "at 69° to its shortest bond (to Fe)", "isotope": "139La", "quadrupole_coupling_size_MHz": 37.9, "highest_NQR_line_MHz": 8.12}, "La2": {"Vzz_1e21_V_per_m2": -2.07, "asymmetry": 0.46, "Vzz_axis": "at 60° to its shortest bond (to Fe)", "isotope": "139La", "quadrupole_coupling_size_MHz": 10.3, "highest_NQR_line_MHz": 2.16}, "Fe": {"Vzz_1e21_V_per_m2": 3.44, "asymmetry": 0.06}}}, "structure": {"cell": {"a": 13.082, "b": 3.937, "c": 8.948, "beta": 128.96}, "sites": [["La", "4i", 0.0886, 0, 0.382], ["La", "4i", 0.3224, 0, 0.9157], ["Fe", "4i", 0.3973, 0, 0.3438]], "relaxed_in": "r²SCAN", "starting_structure": "a calculated one from the Alexandria database"}, "ground_state": {"method": "r²SCAN", "program": "dft", "energy_above_hull_meV_per_atom": 176, "magnetic_order": "ferromagnetic", "kind_of_order_is_decided_in_this_method": false}, "notes_on_the_results": {"notes": ["At Fe, a coarser mesh of k-points may change the gradient by up to a quarter, or by 0.04 × 10²¹ V/m² where it is small.", "The remaining notes are on the crystal's structure and ground state.", "The crystal's relaxation began in space group P-1 with 6 atoms in the primitive cell, and ended within 0.03 Å of the higher symmetry of space group C2/m.", "The magnetic order is undecided, since the lowest states are too close to rank with confidence."]}, "run_times": {"this_property": ["r²SCAN single point with electric field gradients, 2 runs (6 atoms, spin-polarised): 52 s (1,120 k-points) and 3.4 min (2,380 k-points) on 16 vCPUs."]}}